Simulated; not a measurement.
{"formula": "Zr10GeBi6", "space_group": "P-31m", "property": "electric field gradients and quadrupole couplings", "method": {"name": "r²SCAN", "program": "dft", "known_error": "In our tests on 74 crystals, 83 quadrupole couplings of various elements lay typically 10% from the measured ones, and within 25% four times in five, though small ones can be far off."}, "notes": ["The gradients are for atoms at rest. Vzz is the tensor's principal value of largest size. A coupling is the size of eQVzz/h, for the isotope's tabulated quadrupole moment Q (Stone, IAEA, INDC(NDS)-0833, 2021, and for Bi arXiv:2503.19488). A site's number counts its element's sites in the structure's order. The gradients are calculated with harder PAW data than usual, which can change the gradients at elements other than Bi by about a tenth.", "Spin–orbit coupling is left out, which can move the gradients at and beside Bi. In our tests it moved some heavy elements' by next to nothing, and Bi's in Bi₂Se₃ by over half."], "caution": "Some of these results are doubtful; see the notes after them.", "structure": {"cell": {"a": 8.729, "c": 5.931}, "sites": [["Zr", "2c", "1/3", "2/3", 0], ["Zr", "2d", "1/3", "2/3", 0.5], ["Zr", "6k", 0.2531, 0, 0.2656], ["Ge", "1a", 0, 0, 0], ["Bi", "6k", 0.3899, 0, 0.7522]], "relaxed_in": "r²SCAN", "starting_structure": "a guess, made by putting other elements into another crystal's structure, and relaxing or resizing it with learned potentials"}, "values": {"sites": {"Zr1": {"Vzz_1e21_V_per_m2": -3.77, "asymmetry": 0.0, "isotope": "91Zr", "quadrupole_coupling_size_MHz": 16.0, "highest_NQR_line_MHz": 4.81}, "Zr2": {"Vzz_1e21_V_per_m2": -2.31, "asymmetry": 0.0, "isotope": "91Zr", "quadrupole_coupling_size_MHz": 9.83, "highest_NQR_line_MHz": 2.95}, "Zr3": {"Vzz_1e21_V_per_m2": -2.92, "asymmetry": 0.83, "isotope": "91Zr", "quadrupole_coupling_size_MHz": 12.4, "highest_NQR_line_MHz": 3.38}, "Ge": {"Vzz_1e21_V_per_m2": -2.52, "asymmetry": 0.0, "isotope": "73Ge", "quadrupole_coupling_size_MHz": 11.9, "highest_NQR_line_MHz": 1.99}, "Bi": {"Vzz_1e21_V_per_m2": -18.6, "asymmetry": 1.0, "isotope": "209Bi", "quadrupole_coupling_size_MHz": 189, "highest_NQR_line_MHz": 28.9}}}, "ground_state": {"method": "r²SCAN", "program": "dft", "energy_above_hull_meV_per_atom": 0, "magnetic_order": "none"}, "notes_on_the_results": {"notes": ["By Löwdin's projections, Bi's p orbital along the axis of Vzz holds 1.25 electrons, and the two across it 1.19 each on average. These counts move charge from anions to cations, so they compare only between sites with like neighbours, and to about 0.03 electron. In our tests an imbalance of under 0.2 electron followed the gradient poorly.", "At Zr1, Zr2, Zr3 and Ge, a coarser mesh of k-points may change the gradient by up to a quarter, or by 0.04 × 10²¹ V/m² where it is small.", "Where the asymmetry is near 1, Vzz's sign and axis say little."]}, "run_times": {"this_property": ["r²SCAN single point with electric field gradients, 2 runs (17 atoms, 800 eV cutoff): 50 s (324 k-points) and 56 s (588 k-points) on 16 vCPUs (AMD EPYC).", "r²SCAN single point (17 atoms, 324 k-points): 25 s on 16 vCPUs (AMD EPYC).", "Together these used 35 vCPU-minutes."]}}